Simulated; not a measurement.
{"formula": "CsMnGa2(PO4)3·2H2O", "space_group": "C2/c", "property": "effective masses", "method": {"name": "r²SCAN+U without spin–orbit coupling or phonons, as the bare bands' conductivity masses, averaged over each edge's carriers at 300 K", "program": "The DFT code and BoltzTraP2 26.3.1"}, "notes": ["A carrier's mass is the harmonic mean over directions.", "The distance to the next band is the least at one k-point, among the states within 0.1 eV of the edge.", "A density-of-states mass is that of one band with both spins which would hold as many carriers.", "The moments are held in their order, which a real crystal may have lost at 300 K. Another order, even of nearly the same energy, can halve or double a heavy mass.", "Values are capped at 50 mₑ. A heavier mass is only rough, and the interpolation's noise can make it far too light.", "These masses can depend strongly on the U, and with the same U two codes differed by a quarter in one of our tests. Real carriers in such a crystal may hop as small polarons, which are left out.", "The remaining notes are on the crystal's structure and ground state.", "In our tests on oxides of divalent Mn or Ni, the gap in r²SCAN with a U was mostly too narrow, by up to 1.8 eV.", "r²SCAN+U can choose the wrong magnetic order, or give one to a crystal that really has none."], "caution": "Some of these results are doubtful; see the notes after them.", "structure": {"cell": {"a": 13.51, "b": 10.38, "c": 8.91, "beta": 108.99}, "sites": [["Cs", "4e", 0, 0.1397, 0.25], ["Mn", "4e", 0, 0.7836, 0.25], ["Ga", "8f", 0.1705, 0.4256, 0.5756], ["H", "8f", 0.1654, 0.1212, 0.007], ["H", "8f", 0.1578, 0.2671, 0.0522], ["P", "4e", 0, 0.5047, 0.25], ["P", "8f", 0.2111, 0.1286, 0.6713], ["O", "8f", 0.0561, 0.4157, 0.3888], ["O", "8f", 0.0747, 0.4018, 0.7046], ["O", "8f", 0.0995, 0.1064, 0.6666], ["O", "8f", 0.1186, 0.1953, 0.9898], ["O", "8f", 0.208, 0.4118, 0.1664], ["O", "8f", 0.2295, 0.0477, 0.5376], ["O", "8f", 0.2369, 0.2721, 0.6575]], "relaxed_in": "r²SCAN+U (U = 1.7 eV on Mn)", "starting_structure": "a measured one from the Crystallography Open Database"}, "values": {"electron_mass_mₑ": 0.47, "electron_masses_by_direction_mₑ": {"at 7° from a": 0.52, "across that direction": 0.45}, "electron_density_of_states_mass_mₑ": 0.3, "effective_density_of_conduction_states_at_300_K_per_cm3": 4.1e+18, "conduction_bottom_at": "Γ", "distance_to_the_next_conduction_band_of_its_spin_eV": 1.32, "distance_to_the_conduction_bottom_of_the_other_spin_eV": 0.1, "hole_mass_mₑ": 33, "hole_masses_by_direction_mₑ": {"along a": 18, "along b": 32, "normal to the ab plane": "over 50"}, "hole_density_of_states_mass_mₑ": 12, "effective_density_of_valence_states_at_300_K_per_cm3": 1e+21, "valence_top_at": "Γ", "distance_to_the_next_valence_band_of_its_spin_eV": 0.0, "distance_to_the_valence_top_of_the_other_spin_eV": 1.41}, "ground_state": {"method": "r²SCAN+U", "program": "dft", "energy_above_hull_meV_per_atom": 0, "magnetic_order": "ferromagnetic", "kind_of_order_is_decided_in_this_method": false}, "notes_on_the_results": {"notes": ["Holes, whose edge lies at Γ: 18.5 mₑ along a, 32.1 along b and 160 normal to the ab plane, with a harmonic mean of 32.9. Their density-of-states mass, that of one band with both spins which would hold as many carriers as all their valleys do, is 11.8 mₑ. At the edge's own wavevector, the next band of its spin lies 0.02 eV lower. Among the states within 0.1 eV of the edge, that vertical distance falls to zero. The other spin's edge lies about 1.41 eV lower.", "A check of the slopes at some points suggests that the interpolation makes the holes about 10% too heavy.", "The remaining notes are on the crystal's structure and ground state.", "The magnetic order is undecided, since the lowest states are too close to rank with confidence.", "The gap depends on the order: in r²SCAN+U and on the same k-points, another state, with opposed spins and no net moment, has a gap that is 0.06 eV wider."], "on_the_method": {"known_error": "We have no test on magnets or on bands as narrow as its holes', whose masses depend strongly on the functional and the U, and whose real carriers often hop as small polarons."}}, "run_times": {"this_property": ["r²SCAN+U single point with band energies, 6 runs (50 atoms, 72 k-points, spin-polarised): from 34 s (bands at 1 k-point) to 5.3 min (bands at 320 k-points) on 16 vCPUs (AMD EPYC), summing to 13 min.", "BoltzTraP2, band interpolation and Boltzmann transport (50 atoms, 6 bands, 193 irreducible k-points): 3 s on 4 vCPUs (Intel Xeon).", "Together these used 3.5 vCPU-hours."]}}